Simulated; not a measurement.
{"formula": "Pd3SnTe", "space_group": "Pmc2_1", "property": "band gap", "method": {"name": "HSE06, without phonons or spin–orbit coupling, but for the values that name the coupling", "program": "dft", "known_error": "In our tests HSE06 closed several narrow gaps, of up to 0.3 eV, and an optical one of 0.75 eV. A zero can also be false where the real crystal has a lower symmetry."}, "notes": ["The calculation keeps the crystal's symmetry, so it could miss a gap that needs orbitals or charges to order, or atoms to pair."], "values": {"band_gap_eV": 0.0, "band_gap_with_spin_orbit_eV": 0.0}, "structure": {"cell": {"a": 4.399, "b": 8.303, "c": 5.528}, "sites": [["Pd", "2a", 0, 0.0485, 0], ["Pd", "2a", 0, 0.2935, 0.3814], ["Pd", "2b", 0.5, 0.2052, 0.7396], ["Sn", "2b", 0.5, 0.125, 0.2667], ["Te", "2a", 0, 0.3693, 0.8621]], "relaxed_in": "r²SCAN", "starting_structure": "a calculated one from the Alexandria database"}, "ground_state": {"method": "r²SCAN", "program": "dft", "energy_above_hull_meV_per_atom": 91, "band_gap_eV": 0.0, "band_gap_with_spin_orbit_eV": 0.0, "magnetic_order": "none"}, "notes_on_the_results": {"notes": ["When HSE06 is made self-consistent with spin–orbit coupling, there is still no gap."]}, "run_times": {"this_property": ["HSE06 single point with band energies (10 atoms, 90 k-points, bands at 9 k-points): 50 s on 16 vCPUs (Intel Xeon).", "HSE06 single point (10 atoms, 90 k-points): 19 s on 16 vCPUs (AMD EPYC).", "r²SCAN+SOC single point with band energies (10 atoms, 120 k-points, with a search for the band edges over many further k-points): 67 s on 16 vCPUs (Intel Xeon).", "HSE06+SOC single point with band energies (10 atoms, 90 k-points, bands at 5 k-points): 7.5 min on 32 vCPUs (Intel Xeon).", "Together these used 4.6 vCPU-hours."]}}